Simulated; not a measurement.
{"formula": "HfS2", "space_group": "P-3m1", "property": "Raman spectrum", "method": {"name": "harmonic modes at Γ, from force constants by displacements in r²SCAN+rVV10, and Born charges and Raman tensors by perturbation theory in r²SCAN, with Placzek's formula for a powder's areas at 532 nm and 300 K, off resonance", "program": "The DFT code, with our own scripts for the modes, their symmetries and their areas", "known_error": "In our tests on 40 insulators, half of 110 measured Raman lines were met within 1.4%, and nine in ten within 7%; the line of largest area was the one that is measured strongest in 8 of 10 crystals (whose spectra we took from memory), and no efficiency was set against a measured one."}, "notes": ["Strongest means of largest area. Widths aren't calculated, and a narrow line may stand taller.", "The values leave out spin–orbit coupling.", "The remaining notes are on the crystal's structure and ground state.", "A crystal with this formula and space group has been made, but this one began from another, predicted structure, and needn't have the same arrangement of atoms.", "The gap in r²SCAN+rVV10 is typically 20 to 30% too narrow, by our tests."], "caution": "Some of these results are doubtful; see the notes after them.", "structure": {"cell": {"a": 3.63, "c": 5.88}, "sites": [["Hf", "1a", 0, 0, 0], ["S", "2d", "1/3", "2/3", 0.2446]], "relaxed_in": "r²SCAN+rVV10", "starting_structure": "a guess, made by putting other elements into another crystal's structure, and relaxing or resizing it with learned potentials"}, "values": {"lines_allowed_by_symmetry": 2, "strongest_line_cm-1": 335, "strongest_line_percent_of_area": 78, "strongest_line_efficiency_1e-9_per_cm_per_sr": 2100, "total_efficiency_1e-9_per_cm_per_sr": 2700, "lines": [{"frequency_cm-1": 264, "symmetry": "Eg", "area_percent_of_strongest": 29, "kinetic_energy_and_motion": "S 100%"}, {"frequency_cm-1": 335, "symmetry": "A1g", "area_percent_of_strongest": 100, "kinetic_energy_and_motion": "S 100%"}], "optical_modes_by_where_symmetry_allows_them": {"Raman": "A1g + Eg", "infrared": "A2u + Eu"}, "mean_electronic_permittivity": 7.51}, "measured": ["Measured: electronic permittivity 6.2 (in the basal plane, infrared reflectivity).", "Measured: electronic permittivity 6.2 (in the basal plane).", "Measured: electronic permittivity 5.3 (CdI2 type, in the basal plane, 298 K, infrared reflectance)."], "ground_state": {"method": "r²SCAN+rVV10", "program": "dft", "energy_above_hull_meV_per_atom": 0, "magnetic_order": "none"}, "notes_on_the_results": {"notes": ["In the vibration at 335 cm⁻¹, with the largest move of an atom taken as 0.1 Å, the first-order changes of length include +0.06 Å for Hf–S (2.54 Å long).", "With a least direct gap of only 2.18 eV in r²SCAN+rVV10, the Raman strengths are rough, and in our test a gap of 1.2 eV gave ZnO the wrong strongest line. They grow fast as a gap narrows, so any error in the gap shows in them, and a laser of 2.33 eV that is near the real gap, or above it, gives other strengths, by resonance.", "A separate calculation of its harmonic spectrum, by frozen waves, found no imaginary mode at its own wavevectors.", "The remaining notes are on the crystal's structure and ground state.", "The crystal's relaxation began in space group P-3m1 with 9 atoms in the primitive cell, and ended within 0.03 Å of a smaller cell in that group.", "Only estimates put some other structures of this formula higher, so one may still be lower. They rest on stored DFT results in the DFT code's r²SCAN, shifted by a fit to the scale of the DFT code's r²SCAN+rVV10. Only the shift depends on structures that a learned potential relaxed."]}, "run_times": {"this_property": ["r²SCAN+rVV10 finite-difference Γ-point phonons with their ground state (3 atoms, 288 k-points): 12 s on 4 vCPUs (AMD EPYC).", "r²SCAN DFPT permittivity and Born charges with their ground state (3 atoms, 288 k-points, further k-points of its own for the field's response): 17 s on 4 vCPUs (AMD EPYC).", "r²SCAN DFPT Raman tensors and χ⁽²⁾ with their ground state (3 atoms, 196 k-points, 847-point k-mesh for the density and further k-points of its own for the field's response): 37 s on 16 vCPUs (AMD EPYC).", "Together these used 12 vCPU-minutes."]}}